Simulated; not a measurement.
{"formula": "Sr3Ru4Ga4", "space_group": "I-43m", "property": "Bader charges", "method": {"name": "r²SCAN, with Bader's analysis of the density", "program": "our DFT code", "known_error": "In our tests on over 100 crystals, our DFT code's and VASP's mean charges of an element differed by 0.01 e in the median, and by about 0.3 e at most, in perchlorates, where our DFT code's match a calculation with all the electrons."}, "notes": ["A Bader charge is not an oxidation state: in a salt it's usually smaller, and in an alloy it also counts how the atoms share the space.", "Our own script averages the atoms' charges, and gives any maximum of the density on a bond between two like atoms of a non-metal or metalloid to those atoms.", "Electrons between the atoms, as in an electride, count as an atom's unless the density has a maximum there."], "structure": {"cell": {"a": 7.773}, "sites": [["Sr", "6b", 0, 0.5, 0.5], ["Ru", "8c", 0.12, 0.12, 0.12], ["Ga", "8c", 0.3044, 0.3044, 0.3044]], "relaxed_in": "r²SCAN", "starting_structure": "a calculated one from the Open Quantum Materials Database"}, "values": {"mean_charges_e": {"Sr": 1.34, "Ru": -0.75, "Ga": -0.26}, "mean_basin_volumes_Å3": {"Sr": 19.6, "Ru": 21.7, "Ga": 22.3}}, "ground_state": {"method": "r²SCAN", "program": "our DFT code", "energy_above_hull_meV_per_atom": 6, "magnetic_order": "none"}, "run_times": {"this_property": ["Our DFT code, r²SCAN single point with Bader charges (11 atoms, 8×8×8 k-mesh): 30 s on 4 vCPUs (AMD EPYC)."]}}